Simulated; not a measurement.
{"formula": "Ba2MgGa2P4", "space_group": "C2/m", "property": "point defect", "of": {"defect": "Ba on Mg's site"}, "method": {"name": "HSE06 supercell at one k-point, with the atoms held where r²SCAN left them after a search in PBEsol, and corrected for its size", "program": "VASP 6.6.1, with our DFT code for the band gap and the permittivities, and pydefect 0.10.1 for the correction"}, "notes": ["Charges from +2 to −2 were calculated, in a supercell of 54 atoms whose images lie 10.6 Å apart. There, at one mean-value k-point, away from Γ, VASP relaxed 16 defect structures with PBEsol, and then, with r²SCAN, the best at each charge that the defect held. A relaxation stops, often at its first step in the second functional, once it is predicted to gain under 4 meV more in the first or 8 meV in the second, and that gain is counted. One that runs out of steps may have up to 50 meV left. The size correction (after Kumagai and Oba) uses a static permittivity of 18 to 36 by axis.", "An electron that might trap itself beside it wasn't sought. This Ba has no valence electron left to give once the defect's charge is 0, so at +2 the further holes are on the host's atoms. Only the nearest neighbours are listed, so longer bonds may be left out."], "caution": "Some of these results are doubtful; see the notes after them.", "structure": {"cell": {"a": 15.57, "b": 3.944, "c": 7.37, "beta": 108.85}, "sites": [["Ba", "4i", 0.1223, 0, 0.5443], ["Mg", "2a", 0, 0, 0], ["Ga", "4i", 0.3335, 0, 0.0152], ["P", "4i", 0.214, 0, 0.1839], ["P", "4i", 0.4794, 0, 0.2307]], "relaxed_in": "r²SCAN", "starting_structure": "a calculated one from the Alexandria database"}, "values": {"host_band_gap_eV": 0.91, "stable_charges": null, "transition_levels": [{"charges": "+2/0", "above_valence_band_eV": null, "below_conduction_band_eV": null}]}, "ground_state": {"method": "r²SCAN", "program": "our DFT code", "energy_above_hull_meV_per_atom": 72, "magnetic_order": "none"}, "notes_on_the_results": {"notes": ["VASP then ran HSE06 on two of the defect's structures and on the perfect cell, with the atoms held. Those are the states that were stable in r²SCAN or might become so, and the hybrid hasn't tested any other charge. The valence-band top is the perfect cell's highest level, moved by r²SCAN's step from its k-point to the true top, and the gap of 0.9 eV is HSE06's by our DFT code.", "As the Fermi level rises through the gap, the defect's charge seems to go from +2 to 0. (+2/0) isn't settled: at a charge of +1, its electron might trap itself in so polar a crystal, and no distortion that would trap it was calculated. Whatever that state's energy, the charges +2 and 0 cross 0.49 eV above the valence-band top and 0.42 eV below the conduction-band bottom. The charge of 0 may not be stable at all, since the state at a charge of +1 may lie lower. No negative state was found to be stable in the gap.", "Counting from the valence-band top, the study from r²SCAN's energies, in the same gap, has (+2/0) unsettled at 0.48 eV.", "At a charge of 0, it has 6 P at 3.00 to 3.18 Å and 4 Ga at 3.41 Å, where Mg had 6 P at 2.69 to 3.17 Å and 4 Ga at 3.29 Å. At a charge of +2, it has 6 P at 3.01 to 3.20 Å, 4 Ga at 3.43 Å and 2 Mg at 3.60 Å, where Mg had 6 P at 2.69 to 3.17 Å and 4 Ga at 3.29 Å, and two P have formed a bond of 2.33 Å.", "The remaining notes are on the crystal's structure and ground state.", "At its size, the gap in r²SCAN is typically 20 to 40% too narrow, by our tests, and can be under half the real one."], "on_the_method": {"known_error": "This sort of defect wasn't checked systematically, but donors' levels deeper than 0.1 eV were 0.3 eV from measured ones on average, and anion vacancies' 0.5 eV."}}, "run_times": {"this_property": ["Our DFT code, r²SCAN single point (9 atoms, 48 k-points): 11 s on 4 vCPUs (AMD EPYC).", "Our DFT code, HSE06 single point with band energies (9 atoms, 80 k-points, bands at 5 k-points): 2.4 min on 16 vCPUs (AMD EPYC).", "Our DFT code, r²SCAN single point with band energies (9 atoms, 96 k-points, bands at 4 k-points): 13 s on 4 vCPUs (AMD EPYC).", "Our DFT code, r²SCAN DFPT Γ-point phonons, permittivity and Born charges with their ground state (9 atoms, 135 k-points, 450-point k-mesh for the density and further k-points of its own for the field's response): 72 s on 16 vCPUs (AMD EPYC).", "pydefect, finite-size charge corrections, 16 runs: 2 to 3 s each on 4 vCPUs (AMD EPYC), summing to 37 s.", "Its runs, timed or not, include those on the perfect crystal, and the semilocal search for the defect's structures."]}}